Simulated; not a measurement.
{"fragment": "Si2Cl6", "formula": "Si2Cl6", "covered_by": "iPr-dad*, 1 in the cell, or 0.6 a nm²", "abbreviations": {"iPr-dad": "1,4-diisopropyl-1,4-diazabutadiene, C8H16N2"}, "face": "NiSi(111)", "about": "Part of a network of reactions for the thermal atomic layer deposition of NiSi on itself. The slab was cut from the crystal at rev-vdW-DF2's lattice (a = 5.156, b = 3.364, c = 5.600 Å), and is 8.2 Å thick, with its lowest 57% of atoms held and Ni and Si outermost. In rev-vdW-DF2 it had the lowest surface energy, by only 1 to 3%, of 39 endings of 9 low-index faces that aren't polar, each in its smallest cell, at chemical potentials midway between those of the film's equilibria with its two neighbouring solids. In rev-vdW-DF2's tests of this slab with Cl, CO and an adatom, a finer k-mesh than the energies' moved an energy of adsorption by up to 0.01 eV (0.8%), a wider cell (where the site was the same) by 0.009 eV (0.7%), and more held layers by 0.03 eV (2.3%), where the percentages are of those energies' mean size.", "method": "Plane-wave PAW DFT in our DFT code. rev-vdW-DF2 made the structures and vibrations, from starts that learned potentials proposed, and r²SCAN+rVV10, optB88-vdW and RPBE are single points on those structures. optB88-vdW is close kin to rev-vdW-DF2, so their agreement shows little. RPBE has no dispersion, so it binds large fragments too weakly, to the slab and to each other. A star marks what is adsorbed. Energies are electronic, with no zero-point energy unless they say so. PET-MAD ran with D3 dispersion. The slab is Ni56Si64, with its lowest 68 atoms held, in a cell of 1.54 nm² by 27.5 Å, with a dipole correction. Its k-mesh is 2×2 shifted for structures and 3×3 shifted for energies, which are extrapolated from a Gaussian smearing of 0.2 eV. Each energy had a search for lower electronic states. rev-vdW-DF2's also tested for a magnet, and the other methods have spin only where it found one. In a bond or a structure the slab's atoms are marked (s) and the layer's (l), and z is from the slab's highest atom under the layer alone. Atoms count as bonded within 1.22 times the sum of their covalent radii plus 0.1 Å, and hollows of different stacking aren't told apart. Wavenumbers are with the slab held still, so by the reduced mass the stretch of a bond to one of its atoms is too low, by up to about half where that atom is much the lighter. The layer is held still too, so the stretch of a heavy atom's bond to one of its light atoms can be several times too low. The layer's copies are spectators, and whatever the equation names is added to them. Every structure has that same count, which stay whole on the slab but are arranged anew, and its energy is taken against the layer alone, as its own search arranged it, which needn't be the lowest way. What is added can squeeze the spectators into the rest of a small cell, which can cost more than on a wide face at this coverage. Only a metal atom that is added, bare or in a complex, may bond to spectators, and not if one of its ligands is their like. Any other bond to one counts as another species, and so as another step. Whether such a layer would form, or last at a process's temperature, isn't tested here.", "the_layer_alone_in_rev-vdW-DF2": {"copies_by_their_bonds": {"C to 1 Si; N to 1 Si (×2)": 1}}, "known_errors": ["Against 9 binding energies of H, O and small molecules on Ru, Rh and Ir, derived from measurements, the mean absolute error was 0.33 eV (29% of the mean size) in rev-vdW-DF2, 0.49 (43%) in r²SCAN+rVV10, 0.33 (29%) in optB88-vdW and 0.29 (25%) in RPBE. In rev-vdW-DF2, all of them were too strong. RPBE's error is mostly that of NH₃ and two alkanes, which it binds too weakly or not at all. In rev-vdW-DF2, 7 differences between them of over 0.2 eV (0.61 on average) were 25% off, and 100% had the right sign. So rev-vdW-DF2 missed our pass mark (0.2 eV and 25%, with differences under 50% off and 85% right in sign). Trends between faces are barely tested. No measured case had a halogen, a precursor or a large ligand, or was on Mo or a compound.", "That check is of clean faces. Among spectators only two values were checked, water's binding among O on Ru and CO's barrier to burning among O on Rh (with 0.44 of a layer, against the measured 0.5), and the mean absolute error was 0.18 eV (20% of the mean size) in rev-vdW-DF2, 0.33 (37%) in r²SCAN+rVV10, 0.18 (21%) in optB88-vdW and 0.27 (30%) in RPBE. These are too few for a pass.", "A lower arrangement may exist. A fragment that is no step's reactant has seldom had such a start.", "Of 161 random states and tops on covered faces, a search twice as long from another seed found one lower by over 0.1 eV for 29 (18%), by 1.12 eV at most, and only a higher one for 25. It found one for 1 of the 2 that had none.", "In 14 random cases with no spin in the narrower cells, VASP's r²SCAN+rVV10 gave the saddles' heights over their two ends within 0.008 eV of this program's on average (1.0% of their mean size), and 0.04 eV at worst."], "search": "The learned potential PET-MAD relaxed 56 starts, and then 32 changes to the lowest. The starts brought the free molecule down onto the layer or into a hole in it, or took its poses from the clean face, so a lower form may lie behind a barrier. Another learned potential relaxed the lowest again. DFT relaxed 4 of the proposed structures.", "reaction": "Si2Cl6(g) → Si2Cl6*", "its_energy_eV": {"covered": {"rev-vdW-DF2": -0.66, "r²SCAN+rVV10": -0.68, "optB88-vdW": -0.88, "RPBE": 0.43, "range": "1.31 eV, 198% of their mean size (0.22 eV without RPBE)", "signs": "differ, but only by RPBE's"}, "clean": {"rev-vdW-DF2": -0.54, "r²SCAN+rVV10": -0.58, "optB88-vdW": -0.71, "RPBE": 0.39}}, "rise_from_the_clean_face_eV": {"rev-vdW-DF2": -0.12, "r²SCAN+rVV10": -0.1, "optB88-vdW": -0.17, "RPBE": 0.04, "range": "0.21 eV, 195% of their mean size (0.07 eV without RPBE)", "signs": "differ, but only by RPBE's"}, "in_rev-vdW-DF2": {"bonded": "it lies clear of the slab", "bonded_on_the_clean_face": "no bond to the slab", "bonds_to_the_slab_Å": "none, and the nearest contact is 3.54 Å", "own_bonds_Å": {"Cl1–Si2": 2.05, "Si2–Cl3": 2.05, "Si2–Cl4": 2.06, "Si2–Si5": 2.37, "Si5–Cl6": 2.05, "Si5–Cl7": 2.05, "Si5–Cl8": 2.05}, "bader_charge_e": -0.1, "bader_charges_e": {"Cl1": -0.73, "Si2": 2.14, "Cl3": -0.73, "Cl4": -0.72, "Si5": 2.14, "Cl6": -0.73, "Cl7": -0.72, "Cl8": -0.74}, "work_function_eV": {"the_layer_alone": 3.88, "with_it": 4.02}, "wavenumbers_cm-1": "12 16 22 27 31 33 35 75 81 113 115 128 161 167 194 197 226 323 429 553 558 565 570 579", "to_the_nearest_spectators_Å": ["Cl3–H(l) 3.11"], "structure_Å": "Cl1 0.00 0.00 3.28; Si2 1.45 1.09 4.23; Cl3 1.52 2.98 3.45; Cl4 0.97 1.23 6.22; Si5 3.56 0.01 4.03; Cl6 4.93 1.20 3.08; Cl7 4.26 -0.42 5.91; Cl8 3.37 -1.76 2.99; H(l) 3.63 5.24 3.74"}, "notes": ["Some of the clean face's values are from a cell of another width."], "run_times": ["a search for a fragment's layers with the learned potential PET-MAD (276 atoms): 7,691 s on 16 vCPUs (AMD EPYC).", "anneals by molecular dynamics, and relaxations with a learned potential, and not DFT (146 atoms): 81 s on one shared H100.", "relaxations with a learned potential, and not DFT, 2 runs (146 to 154 atoms): 2 to 3 s each on one shared H100.", "rev-vdW-DF2 relaxation of a slab in our DFT code, 8 runs (146 to 154 atoms): 213 to 655 s each on 16 vCPUs (AMD EPYC, Intel Xeon).", "rev-vdW-DF2 single point on a slab in our DFT code, with a search for lower electronic states, 3 runs (146 to 154 atoms): 67 to 947 s each on 16 vCPUs (AMD EPYC, Intel Xeon).", "a search for a fragment's poses with the learned potential PET-MAD (128 atoms): 609 s on 16 vCPUs (AMD EPYC).", "a search for a fragment's poses among spectators with the learned potential PET-MAD (154 atoms): 535 s on 16 vCPUs (AMD EPYC).", "r²SCAN+rVV10 single point on a slab in our DFT code, with a search for lower electronic states, 2 runs (146 to 154 atoms): 291 to 491 s each on 16 vCPUs (AMD EPYC).", "optB88-vdW single point on a slab in our DFT code, with a search for lower electronic states, 2 runs (146 to 154 atoms): 128 to 241 s each on 16 vCPUs (AMD EPYC, Intel Xeon).", "RPBE single point on a slab in our DFT code, with a search for lower electronic states, 2 runs (146 to 154 atoms): 86 to 109 s each on 16 vCPUs (AMD EPYC, Intel Xeon).", "rev-vdW-DF2 force constants of an adsorbate by finite differences in our DFT code, 2 runs (154 atoms): 810 to 1,048 s each on 16 vCPUs (Intel Xeon)."]}